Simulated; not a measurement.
{"formula": "CuAg12Au5", "space_group": "C2/m", "property": "electric field gradients and quadrupole couplings", "method": {"name": "r²SCAN", "program": "dft", "known_error": "These runs use's own PAW data, which differ from the ground state's."}, "notes": ["The gradients are for atoms at rest. Vzz is the tensor's principal value of largest size. A coupling is the size of eQVzz/h, for the isotope's tabulated quadrupole moment Q (Stone, IAEA, INDC(NDS)-0833, 2021). A site's number counts its element's sites in the structure's order.", "Spin–orbit coupling is left out, which can move the gradients at and beside Au. In our tests it moved some heavy elements' by next to nothing, and Bi's in Bi₂Se₃ by over half."], "caution": "Some of these results are doubtful; see the notes after them.", "values": {"sites": {"Cu": {"Vzz_1e21_V_per_m2": -1.34, "asymmetry": 0.21, "isotope": "63Cu", "quadrupole_coupling_size_MHz": 7.14, "highest_NQR_line_MHz": 3.6}, "Ag1": {"Vzz_1e21_V_per_m2": -1.59, "asymmetry": 0.39}, "Ag2": {"Vzz_1e21_V_per_m2": 2.01, "asymmetry": 0.47}, "Ag3": {"Vzz_1e21_V_per_m2": 1.77, "asymmetry": 0.18}, "Ag4": {"Vzz_1e21_V_per_m2": 1.36, "asymmetry": 0.22}, "Au1": {"Vzz_1e21_V_per_m2": -6.78, "asymmetry": 0.36, "Vzz_axis": "towards a neighbouring Au", "isotope": "197Au", "quadrupole_coupling_size_MHz": 89.7, "highest_NQR_line_MHz": 45.8}, "Au2": {"Vzz_1e21_V_per_m2": -2.86, "asymmetry": 0.03, "Vzz_axis": "along its bonds to Au and Cu", "isotope": "197Au", "quadrupole_coupling_size_MHz": 37.8, "highest_NQR_line_MHz": 18.9}, "Au3": {"Vzz_1e21_V_per_m2": -5.18, "asymmetry": 0.35, "Vzz_axis": "towards a neighbouring Au", "isotope": "197Au", "quadrupole_coupling_size_MHz": 68.5, "highest_NQR_line_MHz": 34.9}}}, "structure": {"cell": {"a": 14.915, "b": 8.662, "c": 5.012, "beta": 108.63}, "sites": [["Cu", "2a", 0, 0, 0], ["Ag", "4g", 0, 0.3279, 0], ["Ag", "4h", 0, 0.1637, 0.5], ["Ag", "8j", 0.1645, 0.1647, 0.3332], ["Ag", "8j", 0.1673, 0.3334, 0.8337], ["Au", "2d", 0, 0.5, 0.5], ["Au", "4i", 0.1615, 0, 0.8393], ["Au", "4i", 0.3328, 0, 0.6683]], "relaxed_in": "r²SCAN", "starting_structure": "a calculated one from the Alexandria database"}, "ground_state": {"method": "r²SCAN", "program": "dft", "energy_above_hull_meV_per_atom": 24, "magnetic_order": "none"}, "notes_on_the_results": {"notes": ["At Au1, a coarser mesh of k-points changes the gradient by 8%.", "At Au2, a coarser mesh of k-points changes the gradient by 19%.", "At Au3, a coarser mesh of k-points changes the gradient by 9%.", "By Löwdin's projections in the DFT code, Au1's d orbitals hold 9.80 electrons, and dxy + dx²−y² − (dxz + dyz)/2 − dz² is +0.02, with z along the axis of Vzz; Au2's d orbitals hold 9.80 electrons, and dxy + dx²−y² − (dxz + dyz)/2 − dz² is +0.01, with z along the axis of Vzz; Au3's d orbitals hold 9.80 electrons, and dxy + dx²−y² − (dxz + dyz)/2 − dz² is +0.01, with z along the axis of Vzz. These counts move charge from anions to cations, so they compare only between sites with like neighbours, and to about 0.03 electron. A positive imbalance makes Vzz more positive, but uneven p orbitals, which aren't counted, often outweigh it.", "The gradient at Au1, Au2 and Au3 is less sure than the known error says. Those of linear gold(I) were 11 to 38% too small, and those of square-planar gold(III) up to 1.9 mm/s off, most of all where the measured one is near zero.", "At Cu, Ag1, Ag2, Ag3 and Ag4, a coarser mesh of k-points may change the gradient by up to a quarter, or by 0.04 × 10²¹ V/m² where it is small."]}, "run_times": {"this_property": ["r²SCAN single point with electric field gradients (18 atoms, 600 k-points): 64 s on 16 vCPUs (Intel Xeon).", "r²SCAN single point with electric field gradients on a coarser k-mesh as a check (18 atoms, 300 k-points): 60 s on 16 vCPUs (Intel Xeon).", "r²SCAN single point (18 atoms, 704 k-points): 3.5 min on 16 vCPUs (Intel Xeon).", "Together these used 89 vCPU-minutes."]}}